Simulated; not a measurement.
{"formula": "YRh4Ga3", "space_group": "R-3m", "property": "optical response and colour of a metal", "method": {"name": "r²SCAN", "program": "dft", "known_error": "In our tests on 21 metals, its reflectance near 633 nm missed the measured one by 4 percentage points in the median, but by 19 to 28 in copper, TiN and AuAl₂, and in an earlier test by 38 in VN."}, "notes": ["The spectrum is that of independent particles, without local fields or spin–orbit coupling. The free electrons' damping isn't calculated, but taken as 0.1 eV. The transitions between bands are smeared by 0.1 eV, and their lifetimes, which would smooth peaks and dips, are left out.", "A reflectance is a flat surface's at normal incidence, and the colour is that of its mirror reflection in daylight. They and ε are means over polarisations. The film is free-standing and has that mean ε, and the sunlight is AM1.5G. The sphere is far smaller than the wavelength, and a value for a range is a mean over photon energy.", "The lowest plasmon is taken as the first energy at which ε₁ rises through zero with an ε₂ under 2, or under 5 if that zero is sharp. The strongest peak of energy loss can lie far higher. Over 8 eV ε₁ often grazes zero, so the plasmon can be many eV wide, and another zero could have counted. Its energy hasn't been tested against measurement."], "structure": {"cell": {"a": 4.352, "c": 22.068}, "sites": [["Y", "3a", 0, 0, 0], ["Rh", "6c", 0, 0, 0.1303], ["Rh", "6c", 0, 0, 0.3886], ["Ga", "3b", 0, 0, 0.5], ["Ga", "6c", 0, 0, 0.2479]], "relaxed_in": "r²SCAN", "starting_structure": "a calculated one from the Alexandria database"}, "values": {"unscreened_plasma_energy_of_free_electrons_eV": 4.05, "least_unscreened_plasma_energy_over_polarisations_eV": 2.75, "polarisation_of_plasmon_and_onset": "across c", "lowest_plasmon_eV": 15.16, "interband_onset_eV": null, "reflectance_percent": {"450 nm": 45, "550 nm": 52, "633 nm": 53, "650 nm": 53}, "permittivity_at_633_nm": {"ε1": 3.4, "ε2": 22}, "interband_ε2": {"0.5 eV": 19, "0.75 eV": 20, "1 eV": 25, "1.25 eV": 25, "1.5 eV": 25, "2 eV": 21, "3 eV": 14, "5 eV": 7.9}, "colour_CIELAB": {"L*": 77, "a*": -1, "b*": 6, "C*": 6}, "sunlight_absorbed_by_an_opaque_piece_percent": 47, "daylight_through_a_10_nm_film_percent": 24, "width_of_hyperbolic_range_eV": 0.0, "absorption_of_a_small_sphere_in_water_um2_per_um3": {"400 to 700 nm": 14, "700 to 1350 nm": 4.9}, "mean_interband_ε2_from_800_to_2500_nm": 23}, "ground_state": {"method": "r²SCAN", "program": "dft", "energy_above_hull_meV_per_atom": 23, "magnetic_order": "none"}, "notes_on_the_results": {"notes": ["The free electrons' plasma energy is 4.05 eV (4.6 across c and 2.7 along c). The plasmon is given for light polarised across c, where the crystal conducts best. That polarisation's ε₁ first rises through zero at 0.83 eV, but with an ε₂ of 22 that is too damped to count as a plasmon. The lowest zero that is sharp, or has little loss, is the plasmon at 15.16 eV.", "Up to 8 eV, the mean ε₂ of the transitions between bands has a local peak of 27 at 1.1 eV. For light polarised across c, the ε₂ of the transitions between bands is already over 1 at 0.3 eV, the lowest energy that is looked at, so no onset is given. A clear window, in which it stays under 1 just above the plasmon, is looked for only where the plasmon lies under 5 eV.", "At 633 nm, depending on the polarisation, it reflects 54% across c and 50% along c, a contrast of 5 points by the unrounded values.", "The absorption of a small sphere of it in water has no strong, clear peak between 0.5 and 5 eV, but rises to 57 μm² per μm³ by 5 eV. The sphere's plasmon needs ε₁ near −3.5 and a small ε₂.", "From 6.35 eV to 7.63 eV, ε₁ is negative for one polarisation and positive for another, and that is the widest of several such stretches. But to count as hyperbolic it has to be larger in size than ε₂ in both, and no such range is 0.05 eV wide. Within that stretch it comes nearest at 6.84 eV, where ε is 2.0 + 6.5i across c and −0.98 + 7.2i along c."]}, "run_times": {"this_property": ["r²SCAN single point with independent-particle optics (8 atoms, 500 k-points, 123 bands, k·p interpolation between the k-points): 62 s on 4 vCPUs (AMD EPYC)."]}}